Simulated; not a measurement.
{"formula": "Co7Ge", "space_group": "Pmm2", "property": "magnetic moments under pressure", "method": {"name": "r²SCAN, from cells of slightly less and more volume with the shape and atoms relaxed, at 0 K", "program": "dft", "known_error": "In our tests of r²SCAN on three strongly magnetic metals, the net moment's fall with pressure was within 12% of the measured one in two of them, but three times too small in YFe₂, and in 29 crystals whose d ln m/d ln V was 1 or more, another meta-GGA found no magnetic order in half, and typically differed by a factor of two in the rest."}, "notes": ["The remaining notes are on the crystal's structure and ground state.", "r²SCAN puts the magnetic metals Cr, Fe and Co too low in energy beside many of their compounds, so one that has been made can seem unstable, most of all where that element is among its competing phases.", "r²SCAN can give a metal moments that are too large, or that the real one lacks, and can choose the wrong order."], "structure": {"cell": {"a": 4.069, "b": 4.979, "c": 4.346}, "sites": [["Co", "1a", 0, 0, 0], ["Co", "1b", 0, 0.5, -0.0079], ["Co", "1c", 0.5, 0, 0.6666], ["Co", "2g", 0, 0.248, 0.4938], ["Co", "2h", 0.5, 0.2456, 0.1666], ["Ge", "1d", 0.5, 0.5, 0.6674]], "relaxed_in": "r²SCAN", "starting_structure": "a calculated one, made by putting other elements into a structure from the Materials Project or the Crystallography Open Database and relaxing it with the learned potential PET-OMat"}, "values": {"log_moment_slope_with_log_volume": 0.68, "hydrostatic_bulk_modulus_GPa": 204}, "ground_state": {"method": "r²SCAN", "program": "dft", "energy_above_hull_meV_per_atom": 54, "magnetic_order": "ferromagnetic"}, "notes_on_the_results": {"notes": ["With 2% less and more volume (steps of 0.02 in ln V), and the shape and atoms relaxed, in the same magnetic order, the pressure changes by +4.31 and −3.85 GPa, which is a bulk modulus of 204 GPa. Each 1% of volume changes a by 0.32%, b by 0.33% and c by 0.35%.", "The integral of the spin density's size, which is 1.74 μB per atom, changes by −1.34% when squeezed and by +1.40% when stretched, so d ln m/d ln V is 0.68. The net moment changes by −0.146 and +0.162 μB per formula unit."]}, "run_times": {"this_property": ["r²SCAN relaxation in a fixed cell, 8 runs (8 atoms, 1,008 k-points, spin-polarised): from 26 s (1 step) to 61 s (3 steps) on 16 vCPUs (AMD EPYC), summing to 6.2 min."]}}